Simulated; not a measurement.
{"formula": "KCe2PaO6(O2)", "space_group": "P2/m", "property": "band gap", "method": {"name": "HSE06, without phonons or spin–orbit coupling, but for the values that name the coupling", "program": "dft", "known_error": "In our three tests on gaps that end in an empty f level, HSE06 without spin–orbit coupling lay 0 to 1.1 eV above the measured optical gap."}, "notes": ["The change that spin–orbit coupling makes to the gap is from HSE06 made self-consistent with it.", "Coordinates of k are in the reciprocal axes of the conventional cell.", "The remaining notes are on the crystal's structure and ground state.", "Few compounds of Pa have been made, so a missing competing phase is likelier than usual."], "values": {"band_gap_eV": 2.87, "gap_type": "indirect", "valence_top_at": "zone-boundary point k = (0.5, 0, 0)", "conduction_bottom_at": "zone-boundary point k = (0.5, 0.5, −0.5)", "least_direct_gap_eV": 2.95, "least_direct_gap_at": "zone-boundary point k = (0.5, 0.5, −0.5)", "band_gap_with_spin_orbit_eV": 2.78, "least_direct_gap_with_spin_orbit_eV": 2.85}, "structure": {"cell": {"a": 3.774, "b": 8.382, "c": 5.446, "beta": 91.34}, "sites": [["K", "1a", 0, 0, 0], ["Ce", "2l", 0.5, 0.2728, 0.5], ["Pa", "1b", 0, 0.5, 0], ["O", "2m", 0.4298, 0, 0.6231], ["O", "2n", 0.4936, 0.5, 0.7591], ["O", "4o", 0.0087, 0.2843, 0.2528]], "relaxed_in": "r²SCAN", "starting_structure": "a calculated one from the Alexandria database"}, "ground_state": {"method": "r²SCAN", "program": "dft", "energy_above_hull_meV_per_atom": 74, "band_gap_eV": 1.44, "band_gap_with_spin_orbit_eV": 1.33, "magnetic_order": "none"}, "run_times": {"this_property": ["HSE06 single point with band energies, 2 runs (12 atoms): 26 s (24 k-points, bands at 1 k-point) and 2.2 min (84 k-points, bands at 7 k-points) on 16 vCPUs (Intel Xeon).", "HSE06+SOC single point with band energies (12 atoms, 24 k-points, bands at 1 k-point): 4.3 min on 16 vCPUs (AMD EPYC).", "Together these used 1.9 vCPU-hours."]}}